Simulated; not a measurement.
{"formula": "Pb4Zr3TiO12", "space_group": "P1", "property": "point defect", "of": {"defect": "Ti vacancy"}, "method": {"name": "r²SCAN supercell at one k-point, searched from several starting structures in PBEsol, corrected for its size, and set against HSE06's band edges", "program": "VASP 6.6.1, with our DFT code for the band edges and the permittivity, and pydefect 0.10.1 for the correction", "known_error": "This sort of defect wasn't checked systematically, but donors' levels deeper than 0.1 eV were 0.4 eV from measured ones on average, and anion vacancies' 0.6 eV; formation energies were 0.5 eV off for Schottky and Frenkel pairs, nearly all in halides, and a like calculation of neutral oxygen vacancies was 0.8 eV off."}, "notes": ["Charges from +4 to −4 were calculated, in a supercell of 60 atoms whose images lie 10.1 Å apart. There, at one mean-value k-point, away from Γ, VASP relaxed 82 defect structures with PBEsol, and then, with r²SCAN, the best at each charge that the defect held. A relaxation stops, often at its first step in the second functional, once it is predicted to gain under 4 meV more in the first or 8 meV in the second, and that gain is counted. One that runs out of steps may have up to 50 meV left. The size correction (after Kumagai and Oba) uses a static permittivity of 36 to 136 by axis.", "The band edges are HSE06's, by our DFT code, 4.0 eV apart. Aligned by the mean electrostatic potential, HSE06's valence-band top lies 0.44 eV below r²SCAN's, and its conduction-band bottom 0.37 eV above r²SCAN's, whose gap is 3.17 eV with the supercell's settings. These values leave out spin–orbit coupling, which narrows the ground state's gap by 0.10 eV. Unless it is said below, a deep level stays put while those edges move, so its depth changes by that edge's shift.", "Only the nearest neighbours are listed, so longer bonds may be left out.", "The remaining notes are on the crystal's structure and ground state.", "In a wide-gap oxide of Ti, V, Nb, Ta, Mo or W, the gap in r²SCAN is typically 0 to 15% below the measured edge of absorption, by our tests.", "With spin–orbit coupling a gap in r²SCAN is usually too narrow, so it needn't be nearer the real one than the gap without."], "caution": "Some of these results are doubtful; see the notes after them.", "values": {"stable_charges": null, "transition_levels": null, "formation_energy_with_fermi_level_at_valence_band_top_eV": null, "formation_energy_with_fermi_level_in_mid_gap_eV": null}, "structure": {"cell": {"a": 5.81, "b": 5.876, "c": 10.075, "alpha": 73.4, "beta": 90.15, "gamma": 60.12}, "sites": [["Pb", "1a", 0, 0, 0], ["Pb", "1a", 0.2376, 0.5019, 0.7444], ["Pb", "1a", 0.4798, 0.0087, 0.476], ["Pb", "1a", 0.7277, 0.5178, 0.2364], ["Zr", "1a", 0.1369, 0.6946, 0.3721], ["Zr", "1a", 0.6442, 0.6903, 0.8777], ["Zr", "1a", 0.892, 0.1885, 0.6255], ["Ti", "1a", 0.3901, 0.1994, 0.1219], ["O", "1a", 0.0122, 0.8871, 0.5159], ["O", "1a", 0.0321, 0.3847, 0.0228], ["O", "1a", 0.0361, 0.3901, 0.4848], ["O", "1a", 0.2971, 0.8864, 0.7402], ["O", "1a", 0.3059, 0.9024, 0.2602], ["O", "1a", 0.3111, 0.3876, 0.2541], ["O", "1a", 0.5038, 0.9061, 0.0148], ["O", "1a", 0.5144, 0.39, 0.5116], ["O", "1a", 0.5263, 0.3901, -0.0004], ["O", "1a", 0.7748, 0.9036, 0.2382], ["O", "1a", 0.8227, 0.8853, 0.7706], ["O", "1a", 0.82, 0.3858, 0.7708]], "relaxed_in": "r²SCAN", "starting_structure": "a calculated one from the Materials Project"}, "ground_state": {"method": "r²SCAN", "program": "our DFT code", "energy_above_hull_meV_per_atom": 35, "magnetic_order": "none"}, "notes_on_the_results": {"notes": ["The defect's levels aren't settled, since at a charge of +4, +2, +1 and 0 the whole cell rearranged. Started from the same rearrangement, the perfect supercell gains nothing that matters in PBEsol, so the rearrangement is the defect's own, and reaches too far for this cell.", "The study goes on without counting those runs of the defect, so none of the numbers below is settled. That leaves no calculated state at a charge of +4, +1 and 0, though one there may be stable. It may lie far lower, so any formation energy below may be far too high, and any charge beyond those that were calculated is a guess. As the Fermi level rises through the gap, the defect's charge goes from +3 to +2, then −2, then −4. (+3/+2) lies 0.54 eV above the valence-band top and 3.43 eV below the conduction-band bottom. (+2/−2) isn't settled: at a charge of +1, a state that holds its electron may be missing. The charge of +2 may not be stable at all, since the state at a charge of 0 may lie lower. The charge of −2 may not be stable at all, since the state at a charge of +1 may lie lower. (−2/−4) lies 0.86 eV above the valence-band top and 3.11 eV below the conduction-band bottom. It takes more than one electron at once (negative U), and there the charge −3 lies 0.21 eV higher with its hole self-trapped (and its self-interaction taken out). But one of the defect's orbitals is on the border between those that move with their band edge and those that don't, which leaves its level (+3/+2) unsettled.", "At a charge of −4, one Pb atom nearby moves 1.0 Å towards the site, and then has 4 O at 2.29 to 2.73 Å, while one other Pb atom moves 0.7 Å towards the site. At a charge of −2, one Pb atom nearby moves 1.2 Å towards the site, and then has 3 O at 2.29 to 2.37 Å, while one other Pb atom moves 1.0 Å towards the site. At a charge of +2, one O atom nearby moves 1.9 Å, and then has 2 O at 1.42 to 1.48 Å. At a charge of +3, with one unpaired electron and 74% of the atoms' spin on one Pb and five O, one O atom nearby moves 1.9 Å, and then has 2 O at 1.41 to 1.48 Å.", "Formation energy, not settled: 0.76 eV with the Fermi level in mid-gap (3.40 eV at the valence-band top and −7.18 eV at the conduction-band bottom), under the conditions of growth that favour the defect most, with a chemical potential, counted from the element at 0 K, of −8.02 eV for Ti, in equilibrium with O₂ gas at 1000 K and 1 bar, solid PbO from the Materials Project and solid PbTiO₃ from the Materials Project. Under the conditions that favour it least, it costs 2.79 eV more. Where the energy is below zero, the defect would form until it had moved the Fermi level. These energies put the crystal 35 meV per atom above its competing phases of other formulas, so it is taken as level with them, which narrows the chemical potentials' range or fixes them.", "At a charge of −1 the defect can capture an electron from the conduction-band bottom, which frees 3.23 eV. Its luminescence isn't settled, since its levels aren't, so these numbers are only for information. The atoms then move, by 15.8 amu^½ Å in mass-weighted distance, and give 1.04 eV to phonons, so the emission peaks at 2.18 eV. Of that relaxation, 0.43 eV is the correction for the cell's size, mostly for the ions' polarisation beyond it. The motion and its forces are only those within the cell. By the forces that set off that motion, the phonons' mean energy is 48 meV, and so the Huang–Rhys factor is 22. That makes the band 0.52 eV wide at half its height in the cold, and 0.62 eV at 300 K. The two states' parabolas cross 1.1 eV up, which is the classical barrier to capture without light. Any error in HSE06's gap passes into these energies. This capture is at the level (−1/−2), 0.74 eV above the valence-band top and 3.23 eV below the conduction-band bottom. That isn't among the levels above, since the state at a charge of −1 misses being stable by 0.02 eV where it comes nearest. In that state, with one unpaired electron and 71% of the atoms' spin on two O and one Pb, one Pb atom nearby moves 1.0 Å towards the site, and then has 5 O at 2.18 to 2.54 Å, while one other Pb atom moves 0.7 Å towards the site.", "At a charge of +4, +2, +1, 0 and −2 at least one starting structure didn't settle, or rearranged the whole cell, and is left out. At a charge of −2 or above, the vacancy's holes can bond the anions around it in many ways. So further starting structures brought those anions together, or moved one towards the empty site. The most promising new structures, if any, were also relaxed in r²SCAN, and count where it finds them clearly lower. A still lower one isn't ruled out.", "These further numbers aren't settled. States at a charge of +4, +2, +1 and 0 aren't counted, since the whole cell rearranged. If they are counted, then by r²SCAN's own states, at +4, +3, +2, +1, 0, −1, −2, −3 and −4, without the trapped one, (+4/0) lies 0.93 eV above the valence-band top, (0/−4) lies 0.94 eV above the valence-band top, the metastable (+2/+1) lies 1.21 eV above the valence-band top, the metastable (0/−1) lies 1.29 eV above the valence-band top, the uncounted state at a charge of +2 misses being stable by 0.31 eV and the uncounted state at a charge of +1 misses being stable by 0.59 eV.", "Another form of this crystal is 4 meV per atom lower, so this one may be unstable to a distortion that this supercell can't hold."]}, "run_times": {"this_property": ["Our DFT code, r²SCAN single point (20 atoms, 32 k-points): 38 s on 4 vCPUs (Intel Xeon).", "Our DFT code, HSE06 single point with band energies (20 atoms, 24 k-points, bands at 3 k-points): 2.1 min on 16 vCPUs (AMD EPYC).", "Our DFT code, r²SCAN single point with band energies (20 atoms, 75 k-points, bands at 4 k-points): 14 s on 16 vCPUs (AMD EPYC).", "Our DFT code, r²SCAN DFPT Γ-point phonons, permittivity and Born charges with their ground state (20 atoms, 32 k-points, further k-points of its own for the field's response): 1.8 min on 16 vCPUs (AMD EPYC).", "Our DFT code, r²SCAN DFPT Γ-point phonons with their ground state (20 atoms, 140 k-points): 4.0 min on 16 vCPUs (AMD EPYC).", "pydefect, finite-size charge corrections, 93 runs: 1 to 4 s each on 4 vCPUs (AMD EPYC), summing to 3.2 min.", "Its runs, timed or not, include those on the perfect crystal, and any on an element, but not those behind its hull of competing phases."]}}